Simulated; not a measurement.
{"formula": "Hf4CoAuP2", "space_group": "Pm", "property": "orbital make-up of the electronic states", "method": {"name": "r²SCAN, with Löwdin's projections of the states", "program": "our DFT code", "known_error": "In our tests on 61 crystals, our DFT code and VASP agreed within 0.05 eV on a centre and 1 point on a share nine times in ten, but another choice of orbitals often changes a share by 10 to 60% of itself, and typically moves a centre by 0.1 eV, or by 0.3 for an early metal's d and 0.7 for a metal's p."}, "notes": ["Our DFT code projects the states on free atoms' orbitals, made orthogonal by Löwdin's method, and our own script averages over energy, so counts and shares are approximate.", "A shell's centre is the mean energy of the middle 80% of its filled states, over all its element's atoms, and its marks are the means around their 10% and 90% points. Its count includes its share of the bonds, so a formally empty shell has one too.", "Energies are from the Fermi level, and states are counted down to −12 eV, or −17 for Hf 5d and P 3p. A shell may have gaps between its marks, so its centre is a mean and needn't be a level. Weight in a distant band can pull a mark far out, and the centre too.", "Densities of states are of both spins, and are converged to about 5%, except beside narrow peaks and in dips. Those at the Fermi level are averaged over about 0.1 eV, so beside a steep edge they take in its tail.", "The rest of the states lies in shells that aren't named, such as most elements' outer s, or in no orbital, as between the atoms. Most metals' empty p shells aren't projected on, so their neighbours' counts and shares take in part of that weight.", "These states are calculated without spin–orbit coupling, which would split Au 5d and Hf 5d.", "The remaining notes are on the crystal's structure and ground state.", "r²SCAN puts the magnetic metals Cr, Fe and Co too low in energy beside many of their compounds, so one that has been made can seem unstable, most of all where that element is among its competing phases."], "caution": "The crystal's structure or ground state is in some doubt; see the notes after the results.", "structure": {"cell": {"a": 5.244, "b": 3.617, "c": 7.69, "beta": 109.39}, "sites": [["Hf", "1a", 0, 0, 0], ["Hf", "1a", 0.494, 0, 0.4522], ["Hf", "1b", 0.0562, 0.5, 0.6045], ["Hf", "1b", 0.5645, 0.5, 0.1331], ["Co", "1a", 0.9226, 0, 0.3482], ["Au", "1b", 0.6463, 0.5, 0.7542], ["P", "1a", 0.3839, 0, 0.8582], ["P", "1b", 0.1348, 0.5, 0.2623]], "relaxed_in": "r²SCAN", "starting_structure": "a calculated one from the Open Quantum Materials Database"}, "values": {"filled_shells": {"Hf 5d": {"electrons_per_atom": 3.1, "centre_eV": -2.59, "lower_mark_eV": -7.2, "upper_mark_eV": -0.5}, "Co 3d": {"electrons_per_atom": 7.9, "centre_eV": -2.0, "lower_mark_eV": -3.6, "upper_mark_eV": -0.8}, "Au 5d": {"electrons_per_atom": 9.4, "centre_eV": -6.03, "lower_mark_eV": -6.9, "upper_mark_eV": -4.1}, "P 3p": {"electrons_per_atom": 3.8, "centre_eV": -4.53, "lower_mark_eV": -7.0, "upper_mark_eV": -1.7}}, "states_at_the_fermi_level_per_eV_per_atom": 0.38, "mean_states_per_eV_per_atom_in_ranges_from_the_fermi_level": {"−1.5 to 0 eV": 0.69, "−0.3 to 0 eV": 0.41, "0 to 0.3 eV": 0.35, "0 to 1.5 eV": 0.48}, "shares_at_the_fermi_level_percent": {"Hf 5d": 66, "Co 3d": 16, "P 3p": 5, "Au 5d": 2, "the rest": 11}, "states_at_the_fermi_level_per_eV_per_atom_of_its_element": {"Hf 5d": 0.5, "Co 3d": 0.48, "Au 5d": 0.072, "P 3p": 0.07}}, "ground_state": {"method": "r²SCAN", "program": "our DFT code", "energy_above_hull_meV_per_atom": 89, "magnetic_order": "antiferromagnetic", "kind_of_order_is_decided_in_this_method": false}, "notes_on_the_results": {"notes": ["Within 1.5 eV of the Fermi level the density of states, per eV and atom and averaged over about 0.1 eV, is highest (0.93) at −0.90 eV. It stays above half of that from −2.98 to −0.23 eV, which reaches beyond those 1.5 eV. Within 1.5 eV of the Fermi level it is lowest (0.30) at +1.25 eV.", "The remaining notes are on the crystal's structure and ground state.", "The magnetic order is undecided, since the lowest states are too close to rank with confidence. DFT often gives a metal weak moments that the real one lacks, so this one's may not be real."]}, "run_times": {"this_property": ["Our DFT code, r²SCAN single point with density of states (16 atoms, 180 k-points, 1,089-point k-mesh for the density of states, spin-polarised): 3.0 min on 16 vCPUs (AMD EPYC)."]}}